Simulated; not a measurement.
{"formula": "Cs3ThPu2Se6", "space_group": "C2/m", "property": "band gap", "method": {"name": "HSE06, without phonons or spin–orbit coupling", "program": "The DFT code, with its own PAW data", "known_error": "We have no test on such magnets, and in our tests on four magnetic dioxides of actinides HSE06 missed the measured gap by 0.3 eV on average."}, "notes": ["HSE06 with spin–orbit coupling isn't set up here for magnets.", "Spin–orbit coupling, which is left out, splits a partly filled f shell, and may change this gap markedly.", "The remaining notes are on the crystal's structure and ground state.", "A partly filled 5f shell has several states in r²SCAN, and a calculation can end in one that is up to 0.1 eV per atom above the lowest, with another gap and another ranking of the magnetic orders. In our tests, r²SCAN's volumes for metals with moments on plutonium ran from 6% too small to 10% too large.", "The ground state's moments on plutonium are the spins alone, without the orbital moments that spin–orbit coupling brings. The real moments on plutonium, and their order, may be quite different, and in many such metals they vanish.", "r²SCAN+rVV10 can give a metal moments that are too large, or that the real one lacks, and can choose the wrong order."], "caution": "The crystal's structure or ground state is in some doubt; see the notes after the results.", "structure": {"cell": {"a": 7.532, "b": 13.104, "c": 8.688, "beta": 106.89}, "sites": [["Cs", "2a", 0, 0, 0], ["Cs", "4g", 0, 0.331, 0], ["Th", "2d", 0, 0.5, 0.5], ["Pu", "4h", 0, 0.1665, 0.5], ["Se", "4i", 0.2356, 0, 0.6912], ["Se", "8j", 0.2268, 0.3365, 0.6905]], "relaxed_in": "r²SCAN+rVV10", "starting_structure": "a calculated one from the Alexandria database"}, "values": {"band_gap_eV": 0.34, "gap_type": null, "least_direct_gap_eV": null, "band_gap_with_spin_orbit_eV": null}, "ground_state": {"method": "r²SCAN+rVV10", "program": "dft", "energy_above_hull_meV_per_atom": 0, "band_gap_eV": 0.0, "band_gap_with_spin_orbit_eV": 0.0, "magnetic_order": "ferromagnetic", "kind_of_order_is_decided_in_this_method": false}, "notes_on_the_results": {"notes": ["By itself the majority spin has a gap of 0.34 eV, and the minority spin one of 3.20.", "The band edges were sought over the whole zone, but the least direct gap wasn't.", "HSE06's state is the lowest that the DFT code found in a search among other orbitals, spin states and valences, in the ground state's cell and magnetic order.", "It lies 3.2 meV per atom below the state that HSE06 reaches without a search, which has no gap.", "Atoms of Pu whose moments are alike in size in r²SCAN+rVV10, at about 5.13 μB, have from 5.01 to 5.53 μB in it.", "Its electrons have less symmetry than the structure, which wasn't relaxed in that state.", "A distortion would probably widen the gap.", "The search can miss a lower state, and doesn't try orders of the charges or orbitals that need a larger cell.", "The gap is from a k-mesh of 36 points, and changes by under 1% on one of 96.", "The remaining notes are on the crystal's structure and ground state.", "The magnetic order is undecided, since the states that were compared may fill their orbitals differently.", "The ground state's Fermi level lies about 0.1 eV above a gap of about 0.3 eV, with 1 electron between them for every 12 atoms. DFT can miss strong correlation in the 5f bands of plutonium, so the real states at the Fermi level may be quite different."]}, "run_times": {"this_property": ["HSE06 single point (12 atoms, 36 k-points, spin-polarised): 3.3 min on 16 vCPUs (Intel Xeon).", "HSE06 search for a lower state of the electrons (12 atoms, 36 k-points, spin-polarised): 56 min on 16 vCPUs (Intel Xeon).", "HSE06 single point with a search for the band edges (12 atoms, 36 k-points, spin-polarised): 5.2 min on 16 vCPUs (Intel Xeon).", "HSE06 single point with a search for the band edges, on a denser k-mesh (12 atoms, 96 k-points, spin-polarised): 12 min on 16 vCPUs (Intel Xeon).", "Together these used 20 vCPU-hours."]}}